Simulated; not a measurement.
{"formula": "Ag2NiGaF7", "space_group": "Imma", "property": "orbital make-up of the electronic states", "method": {"name": "r²SCAN+U (U = 2.4 eV on Ni), with Löwdin's projections of the states", "program": "our DFT code", "known_error": "In our tests on eleven compounds of Cr to Ni, VASP's U, which acts on other orbitals than our DFT code's, gave the d states 1 to 9 points more of the valence edge, in one made the lowest empty state another band's, and moved the d states' centre up by up to 0.4 eV and the anion's p down by up to 0.6 in the five where those were compared, while another choice of orbitals often changes a share by 10 to 60% of itself."}, "notes": ["Our DFT code projects the states on free atoms' orbitals, made orthogonal by Löwdin's method, and our own script averages over energy, so counts and shares are approximate.", "A shell's centre is the mean energy of the middle 80% of its filled states, over all its element's atoms, and its marks are the means around their 10% and 90% points. Its count includes its share of the bonds, so a formally empty shell has one too.", "What a shell has below the lowest energy that is counted, as in the 2s bands of N, O and F, is left out, so its count can be short.", "Energies are from the valence-band top, and states are counted down to −12 eV, or −17 for Ga 4s. A shell may have gaps between its marks, so its centre is a mean and needn't be a level. Weight in a distant band can pull a mark far out, and the centre too.", "The U lowers the filled states of the shell that it acts on and raises the empty ones, so these figures depend on its size.", "The shares of the highest filled and the lowest empty state are means over any states that are degenerate with them. Those within 0.3 eV can differ, since a flatter band nearby can outweigh that state.", "The remaining notes are on the crystal's structure and ground state.", "In our tests on five chlorides and bromides, the gap in r²SCAN with a U was up to 1.5 eV too narrow. We have tested no fluoride, whose gap may be several eV too narrow.", "r²SCAN+U can choose the wrong magnetic order, or give one to a crystal that really has none."], "caution": "Some of these results are doubtful; see the notes after them.", "structure": {"cell": {"a": 7.264, "b": 10.22, "c": 7.688}, "sites": [["Ag", "4a", 0, 0, 0], ["Ag", "4c", 0.25, 0.25, 0.25], ["Ni", "4d", 0.25, 0.25, 0.75], ["Ga", "4b", 0, 0, 0.5], ["F", "4e", 0, 0.25, 0.8532], ["F", "8h", 0, 0.0906, 0.2832], ["F", "16j", 0.1892, 0.114, 0.5715]], "relaxed_in": "r²SCAN+U (U = 2.4 eV on Ni)", "starting_structure": "a calculated one from the Materials Cloud three-dimensional crystals database, as copied in the data set Massive Atomic Diversity"}, "values": {"filled_shells": {"Ag 4d": {"electrons_per_atom": 10.0, "centre_eV": -0.91, "lower_mark_eV": -2.3, "upper_mark_eV": -0.3}, "Ni 3d": {"electrons_per_atom": 8.1, "centre_eV": -2.49, "lower_mark_eV": -5.5, "upper_mark_eV": -1.2}, "Ga 4s": {"electrons_per_atom": 0.4, "centre_eV": -7.69, "lower_mark_eV": -7.9, "upper_mark_eV": -5.7}, "Ga 4p": {"electrons_per_atom": 0.5, "centre_eV": -5.59, "lower_mark_eV": -6.5, "upper_mark_eV": -3.2}, "F 2p": {"electrons_per_atom": 5.6, "centre_eV": -4.22, "lower_mark_eV": -6.1, "upper_mark_eV": -2.3}}, "shares_within_0.3_eV_of_the_valence_band_top_percent": {"Ag 4d": 81, "F 2p": 16, "Ni 3d": 1, "the rest": 1}, "shares_within_0.3_eV_of_the_conduction_band_bottom_percent": {"Ga 4s": 7, "F 2p": 4, "Ga 4p": 1, "Ag 4d": 1, "the rest": 88}, "shares_of_the_highest_filled_state_percent": {"Ag 4d": 79, "F 2p": 18, "Ni 3d": 2, "the rest": 1}, "shares_of_the_lowest_empty_state_percent": {"Ga 4s": 7, "F 2p": 1, "Ag 4d": 1, "the rest": 91}}, "ground_state": {"method": "r²SCAN+U", "program": "our DFT code", "energy_above_hull_meV_per_atom": 2, "magnetic_order": "antiferromagnetic"}, "notes_on_the_results": {"notes": ["The rest of the states lies in shells that aren't named, such as most elements' outer s, or in no orbital, as between the atoms. At the conduction-band bottom it is so large that the named shells are a poor description. Most metals' empty p shells aren't projected on, so their neighbours' counts and shares take in part of that weight."]}, "run_times": {"this_property": ["Our DFT code, r²SCAN+U single point with density of states (22 atoms, 5×5×5 k-mesh, 10×10×10 k-mesh for the density of states, spin-polarised): 2.0 min on 16 vCPUs (AMD EPYC)."]}}